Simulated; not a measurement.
{"formula": "Sr5Cu2O8", "space_group": "I4/mmm", "property": "phonon spectrum", "method": {"name": "harmonic phonons by finite displacements in r²SCAN", "program": "The DFT code for the forces and phonopy 4.13 for the interpolation, with our own scripts for the force constants and sums", "known_error": "In our tests of r²SCAN on insulators without moments, the highest optical frequency at Γ, without any longitudinal shift, was typically 1.3% from the measured one (91 crystals) and the entropy at 298 K 1.2% (62), with nine in ten within about 6 and 4%, but one soft polar mode was 30% too low."}, "notes": ["The force constants are from frozen waves at 4 distinct wavevectors, on a superlattice that is at least 13 Å across.", "The LO–TO splitting is from Born charges and ε∞ found by perturbation theory with r²SCAN.", "The optical frequencies at Γ are without the shift of the longitudinal modes.", "The sums over the modes are given whether or not the crystal survives to each temperature, and leave out anharmonicity and thermal expansion.", "An instability between the calculated wavevectors could be missed, as could a weak one to a uniform strain.", "The Debye temperature is that of a Debye spectrum with the same mean frequency, and can lie far from the usual one, which rests on the sound waves.", "The dispersion's lines are in the reciprocal axes of the conventional cell, and run from Γ up to the wave that doubles the primitive cell. A point with * is interpolated, which is least sure for the lowest branches, and can make a real mode imaginary. At ζ = 0 the longitudinal modes have their shift for that direction.", "Wavevectors q are in the reciprocal axes of the conventional cell. After ≡ comes the shortest equivalent one.", "The remaining notes are on the crystal's structure and ground state.", "In our tests on oxides and fluorides of Cu or Ag that is beyond divalent, the gap in r²SCAN was typically 45 to 65% narrower than HSE06's, which may itself be too wide."], "structure": {"cell": {"a": 8.067, "c": 6.519}, "sites": [["Sr", "2a", 0, 0, 0], ["Sr", "8h", 0.2761, 0.2761, 0], ["Cu", "4d", 0, 0.5, 0.25], ["O", "16n", 0, 0.2689, 0.2344]], "relaxed_in": "r²SCAN", "starting_structure": "a calculated one, made by putting other elements into a structure from the Materials Project or the Crystallography Open Database and relaxing it with the learned potential PET-OMat"}, "values": {"has_imaginary_modes": false, "highest_frequency_cm-1": 617, "optical_frequencies_at_gamma_cm-1": [86, 93, 100, 104, 104, 119, 127, 164, 164, 166, 167, 186, 186, 192, 202, 202, 202, 202, 237, 246, 246, 265, 305, 324, 354, 373, 373, 386, 388, 388, 403, 403, 422, 426, 472, 503, 517, 520, 520, 536, 536, 576], "highest_longitudinal_frequency_at_gamma_cm-1": 605, "frequencies_at_zone_boundary_cm-1": {"q = (1/2, 1/2, 0)": [55, 60, 61, 65, 85, 89, 126, 129, 130, 137, 157, 164, 167, 171, 177, 190, 194, 198, 200, 205, 218, 224, 245, 259, 271, 280, 327, 332, 350, 376, 388, 390, 414, 416, 425, 447, 451, 454, 485, 492, 504, 533, 555, 559, 617], "q = (1/2, 0, 1/2)": [62, 68, 94, 99, 100, 106, 116, 144, 146, 149, 153, 158, 158, 173, 185, 186, 186, 186, 196, 202, 207, 272, 273, 274, 278, 306, 308, 323, 327, 385, 387, 404, 406, 419, 419, 444, 448, 452, 456, 531, 535, 538, 539, 554, 577], "q = (0, 0, 1) ≡ (1, 0, 0)": [68, 75, 75, 94, 94, 115, 122, 128, 128, 142, 150, 150, 178, 178, 186, 188, 189, 193, 203, 203, 222, 222, 227, 235, 277, 295, 323, 323, 330, 358, 403, 413, 414, 414, 429, 434, 434, 453, 514, 532, 532, 543, 543, 545, 546]}, "dispersion_cm-1": {"(ζ, 0, 0)": {"ζ = 0": [0, 0, 0, 86, 93, 100, 104, 112, 119, 127, 164, 164, 166, 167, 186, 186, 192, 201, 201, 202, 237, 246, 246, 265, 271, 305, 324, 354, 373, 373, 386, 388, 388, 403, 417, 422, 426, 472, 503, 517, 520, 520, 536, 576, 605], "ζ = 1/2*": [49, 66, 74, 86, 97, 99, 113, 114, 135, 152, 155, 157, 158, 164, 174, 188, 193, 193, 197, 204, 227, 232, 246, 265, 270, 280, 327, 344, 349, 353, 396, 400, 405, 425, 425, 431, 443, 457, 477, 519, 526, 539, 543, 559, 593], "ζ = 1": [68, 75, 75, 94, 94, 115, 122, 128, 128, 142, 150, 150, 178, 178, 186, 188, 189, 193, 203, 203, 222, 222, 227, 235, 277, 295, 323, 323, 330, 358, 403, 413, 414, 414, 429, 434, 434, 453, 514, 532, 532, 543, 543, 545, 546]}, "(ζ, ζ, 0)": {"ζ = 0": [0, 0, 0, 86, 93, 100, 104, 112, 119, 127, 164, 164, 166, 167, 186, 186, 192, 201, 201, 202, 237, 246, 246, 265, 271, 305, 324, 354, 373, 373, 386, 388, 388, 403, 417, 422, 426, 472, 503, 517, 520, 520, 536, 576, 605], "ζ = 1/4*": [29, 36, 78, 83, 85, 90, 106, 120, 127, 145, 155, 158, 162, 168, 183, 189, 192, 194, 200, 203, 227, 246, 254, 255, 272, 287, 326, 347, 352, 375, 388, 396, 401, 406, 423, 433, 438, 458, 497, 501, 522, 530, 540, 567, 612], "ζ = 1/2": [55, 60, 61, 65, 85, 89, 126, 129, 130, 137, 157, 164, 167, 171, 177, 190, 194, 198, 200, 205, 218, 224, 245, 259, 271, 280, 327, 332, 350, 376, 388, 390, 414, 416, 425, 447, 451, 454, 485, 492, 504, 533, 555, 559, 617]}, "(0, 0, ζ)": {"ζ = 0": [0, 0, 0, 90, 93, 100, 104, 104, 119, 127, 164, 164, 166, 186, 186, 192, 201, 201, 202, 202, 210, 237, 246, 246, 265, 305, 354, 373, 373, 386, 388, 388, 403, 403, 422, 426, 460, 476, 503, 517, 520, 520, 536, 536, 576], "ζ = 1/2*": [61, 61, 72, 109, 109, 111, 121, 133, 142, 142, 145, 151, 179, 182, 182, 183, 183, 188, 195, 195, 214, 253, 272, 272, 298, 304, 314, 327, 327, 369, 407, 407, 411, 411, 411, 421, 465, 467, 489, 533, 533, 536, 536, 538, 561], "ζ = 1": [68, 75, 75, 94, 94, 115, 122, 128, 128, 142, 150, 150, 178, 178, 186, 188, 189, 193, 203, 203, 222, 222, 227, 235, 277, 295, 323, 323, 330, 358, 403, 413, 414, 414, 429, 434, 434, 453, 514, 532, 532, 543, 543, 545, 546]}}, "density_of_states": {"bin_width_cm-1": 40, "percent_of_modes": [0, 6, 9, 10, 17, 6, 7, 4, 6, 6, 9, 6, 3, 9, 2, 1]}, "mean_frequency_cm-1": 286, "mean_frequency_by_element_cm-1": {"Sr": 142, "Cu": 269, "O": 380}, "debye_temperature_of_the_mean_frequency_K": 548, "widest_gap_cm-1": 0, "zero_point_energy_meV_per_atom": 53.1, "vibrational_free_energy_meV_per_atom": {"50 K": 53, "100 K": 51, "200 K": 39, "298 K": 19, "600 K": -82, "1000 K": -273}, "vibrational_entropy_J_per_K_mol_atoms": {"50 K": 1.8, "100 K": 6.5, "200 K": 16.0, "298 K": 23.6, "600 K": 39.4, "1000 K": 51.7}, "isochoric_heat_capacity_J_per_K_mol_atoms": {"50 K": 3.9, "100 K": 10.0, "200 K": 17.4, "298 K": 20.8, "600 K": 23.7, "1000 K": 24.5}, "isochoric_specific_heat_at_298_K_J_per_g_K": 0.45, "mean_on_site_force_constant_N_per_m": {"Sr": 123, "Cu": 365, "O": 150}, "rms_displacement_along_one_axis_at_298_K_Å": {"Sr": 0.087, "Cu": 0.069, "O": 0.085}, "rms_displacement_along_one_axis_at_0_K_Å": {"Sr": 0.04, "Cu": 0.037, "O": 0.057}, "rms_displacement_by_axis_at_298_K_Å": {"Sr": {"c": 0.092, "perpendicular to c": 0.085}, "Cu": {"c": 0.073, "perpendicular to c": 0.067}, "O": {"c": 0.091, "perpendicular to c": 0.082}}}, "ground_state": {"method": "r²SCAN", "program": "dft", "energy_above_hull_meV_per_atom": 36, "magnetic_order": "none"}, "notes_on_the_results": {"notes": ["The zone's boundary is listed only where a wave doubles the cell. The softest mode there has 52% of its kinetic energy on Sr, 25% on Cu and 22% on O, and moves the atoms mostly perpendicular to c. Sr moves furthest.", "The spectrum has no gap wider than 6 cm⁻¹."]}, "run_times": {"this_property": ["r²SCAN single point (15 atoms, 256 k-points): 10 s on 4 vCPUs (AMD EPYC).", "r²SCAN single point, 36 runs: from 10 s (15 atoms, 256 k-points) to 99 s (30 atoms, 128 k-points) on 16 vCPUs, summing to 21 min.", "r²SCAN DFPT permittivity and Born charges with their ground state (15 atoms, 96 k-points, further k-points of its own for the field's response): 31 s on 16 vCPUs (AMD EPYC).", "phonopy, phonon spectrum and thermal properties from given force constants (15 atoms): 4 s on 4 vCPUs (AMD EPYC).", "phonopy, phonon density of states from given force constants (15 atoms): 3 s on 4 vCPUs (AMD EPYC).", "phonopy, phonon dispersion from given force constants (15 atoms): 2 s on 4 vCPUs (AMD EPYC).", "Together these used 5.8 vCPU-hours."]}}